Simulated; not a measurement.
{"formula": "MgIn12Sn3", "space_group": "P4/mmm", "property": "optical response and colour of a metal", "method": {"name": "r²SCAN", "program": "dft", "known_error": "In our tests on 21 metals, its reflectance near 633 nm missed the measured one by 4 percentage points in the median, but by 19 to 28 in copper, TiN and AuAl₂, and in an earlier test by 38 in VN."}, "notes": ["The spectrum is that of independent particles, without local fields or spin–orbit coupling. The free electrons' damping isn't calculated, but taken as 0.1 eV. The transitions between bands are smeared by 0.1 eV, and their lifetimes, which would smooth peaks and dips, are left out.", "A reflectance is a flat surface's at normal incidence, and the colour is that of its mirror reflection in daylight. They and ε are means over polarisations. The film is free-standing and has that mean ε, and the sunlight is AM1.5G. The sphere is far smaller than the wavelength, and a value for a range is a mean over photon energy.", "The lowest plasmon is taken as the first energy at which ε₁ rises through zero with an ε₂ under 2, or under 5 if that zero is sharp. The strongest peak of energy loss can lie far higher. Over 8 eV ε₁ often grazes zero, so the plasmon can be many eV wide, and another zero could have counted. Its energy hasn't been tested against measurement.", "The remaining notes are on the crystal's structure and ground state.", "r²SCAN puts grey tin, the reference for Sn, about 0.1 eV per atom too far below white tin, the metal (against the real difference in Mehl et al., arXiv:2010.07168). So a metal's formation energy can be about 0.1 eV too high for each Sn atom, as our fit to measured intermetallics also finds, with a wide scatter. That changes its energy above the hull only where elemental Sn is a competing phase."], "values": {"unscreened_plasma_energy_of_free_electrons_eV": 7.6, "least_unscreened_plasma_energy_over_polarisations_eV": 6.89, "polarisation_of_plasmon_and_onset": "across c", "lowest_plasmon_eV": 11.52, "interband_onset_eV": null, "reflectance_percent": {"450 nm": 88, "550 nm": 89, "633 nm": 88, "650 nm": 88}, "permittivity_at_633_nm": {"ε1": -42, "ε2": 19}, "interband_ε2": {"0.5 eV": 211, "0.75 eV": 105, "1 eV": 62, "1.25 eV": 46, "1.5 eV": 33, "2 eV": 17, "3 eV": 5.4, "5 eV": 1.1}, "plasmonic_quality_−ε1/ε2_at_633_nm": 2.2, "colour_CIELAB": {"L*": 95, "a*": 0, "b*": 0, "C*": 0}, "sunlight_absorbed_by_an_opaque_piece_percent": 11, "daylight_through_a_10_nm_film_percent": 13, "width_of_hyperbolic_range_eV": 0.0, "absorption_of_a_small_sphere_in_water_um2_per_um3": {"400 to 700 nm": 3.9, "700 to 1350 nm": 1.1}, "mean_interband_ε2_from_800_to_2500_nm": 78}, "structure": {"cell": {"a": 4.539, "c": 20.242}, "sites": [["Mg", "1a", 0, 0, 0], ["In", "1c", 0.5, 0.5, 0], ["In", "1d", 0.5, 0.5, 0.5], ["In", "2h", 0.5, 0.5, 0.2444], ["In", "4i", 0, 0.5, 0.1175], ["In", "4i", 0, 0.5, 0.3719], ["Sn", "1b", 0, 0, 0.5], ["Sn", "2g", 0, 0, 0.2434]], "relaxed_in": "r²SCAN", "starting_structure": "a calculated one from the Alexandria database"}, "ground_state": {"method": "r²SCAN", "program": "dft", "energy_above_hull_meV_per_atom": 69, "magnetic_order": "none"}, "notes_on_the_results": {"notes": ["The free electrons' plasma energy is 7.60 eV (7.9 across c and 6.9 along c). The plasmon is given for light polarised across c, where the crystal conducts best. With the transitions between bands, the lowest plasmon lies at 11.52 eV, where that polarisation's ε₁ rises through zero and ε₂, with the free electrons' part, is 0.10.", "For light polarised across c, the ε₂ of the transitions between bands is already over 1 at 0.3 eV, the lowest energy that is looked at, so no onset is given. A clear window, in which it stays under 1 just above the plasmon, is looked for only where the plasmon lies under 5 eV.", "At 633 nm, depending on the polarisation, it reflects 87% across c and 90% along c, a contrast of 3 points.", "The absorption of a small sphere of it in water has no strong, clear peak between 0.5 and 5 eV, but rises to 66 μm² per μm³ by 5 eV. The sphere's plasmon needs ε₁ near −3.5 and a small ε₂."]}, "run_times": {"this_property": ["r²SCAN single point with independent-particle optics (16 atoms, 196 k-points, 98-point k-mesh for the optics, 224 bands, k·p interpolation between the k-points): 2.5 min on 4 vCPUs (AMD EPYC)."]}}